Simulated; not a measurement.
{"property": "binding energies and charge levels of a defect pair", "host": "quartz-type GeO₂", "formula": "GeO2", "space_group": "P3_121", "defect": "Si on a site of Ge next to a vacancy of Ge", "symbol": "Si_Ge–v_Ge", "method": "The defects' values and the gaps are calculated by DFT, and not measured. The main ones are the hybrid HSE06's, with PBE0's and r²SCAN's beside them where those were obtained. The program is the DFT code, a plane-wave PAW code, at 420 eV, with one mean-value k-point in each supercell. In every functional the cell is held at r²SCAN's lattice, and the host's sites and the distances between them are r²SCAN's. At each charge r²SCAN relaxed many starts in the small cell (sites, bonds made or broken, spins and random moves), and the best of those in the main cell. HSE06 then relaxed the best few at the charges that might be stable, with further starts where a carrier might settle on one atom. PBE0, whose gap is wider, relaxed HSE06's lowest states again. Charged cells have Kumagai and Oba's correction (Phys. Rev. B 89, 195205), by our own code, with the static permittivity. Band edges are the perfect crystal's in the same functional, a hybrid's from a coarse mesh plus r²SCAN's change to a fine one, and they aren't shifted to the measured gap. As a check of the size, r²SCAN's lowest structures were relaxed again in the large cell. There is no spin–orbit coupling, dispersion term or vibrational energy. Each run's spin is collinear and fixed. Open shells with no net spin were tried only on dangling bonds in a covalent crystal, or where some moments had turned over by themselves. Holes on separate anions were mostly tried only with parallel spins, so their net spin is undecided.", "known_error": "Against 60 measured levels of pairs, most of them in Si and none a deep one in an oxide, this method's HSE06 missed by 0.09 eV on average and by at most 0.42, so close levels or spins may be in the wrong order, and 14 of the 60 came out metastable or at or beyond a band's edge. Against 18 measured binding energies HSE06 missed by 0.21 eV on average and by at most 0.74, nearly always binding too strongly. Other functionals' values weren't checked against measurements. Levels in wide-gap oxides and nitrides are probably less sure, since they move with the share of exact exchange. The large cell moved about 95% of r²SCAN's levels and bindings by 0.09 eV or less, though it tends to move a layered host's further. Searching 61 defects again, with three times the random moves, found a lower state in HSE06 for 5 of them, by 0.2 to 0.5 eV, and at 7 of 183 stable charges.", "definitions": "The two parts are nearest neighbours of their kinds of site, except where an atom has left its site and joins them, and an interstitial lies beside its partner or on an atom beside it. A binding energy is the separate parts' energy less the pair's, so it's positive where they attract. At a fixed charge the parts share it in the cheapest way that their counted states allow, which may leave a hole (h⁺) or an electron (e⁻) to the crystal. At a given Fermi level each has its own stable charge, and electrons come and go at that level. A neutral defect is the lowest of its neutral state and its charged ones with their carriers given to the crystal, at the band's edge or self-trapped. Each charge has the lowest sites, shape and spin that were found for it, so a level may join states on unlike sites. Levels are thermodynamic. Stable charges, structures and unlabelled values are HSE06's. A level at or just beyond an edge is of a localised state, and may lie inside the real gap, above all where HSE06's is too narrow. Another functional's values are for the same charges, from its own valence band, and may lie outside its own gap. They're left out where no such state was obtained in it, or its lowest isn't counted. A state isn't counted if a carrier has over 30% of its weight spread on the far half of the atoms, so shallow, hydrogen-like levels are missing, and such a donor or acceptor shows as charged across the gap. Nor is one in which the host breaks down at an extreme charge, by joining its anions with more holes than the parts bring or by further atoms leaving their sites, though most that have a milder charge's shape do count, as do most pairs with v_O at +2. Such states weren't searched in full. A state's energy is its cell's less the perfect cell's, with its electrons exchanged at the valence band's top and no reservoir for its atoms. Its nearest atoms are in Å from its middle. An atom's moment is the spin in its share of the cell, which can be a neighbour's dangling bond's. A small v is a vacancy.", "notes_with_values_in_HSE06_unless_they_name_another_method": ["Some of these results are doubtful; see the notes after them."], "band_gap_eV": {"HSE06": 5.47, "PBE0": 6.21, "r2SCAN": 4.22}, "binding_energies": {"at_fixed_charge": [{"reaction": "Si_Ge(0) + v_Ge(0) → Si_Ge–v_Ge(0)", "binding_eV": {"HSE06": 0.32, "PBE0": 0.32, "r2SCAN": 0.35, "r2SCAN_in_the_large_cell": 0.32}}, {"reaction": "Si_Ge(0) + v_Ge(-2) → Si_Ge–v_Ge(-2)", "binding_eV": {"HSE06": -0.16, "PBE0": -0.16, "r2SCAN": -0.13, "r2SCAN_in_the_large_cell": 0.11}}, {"reaction": "Si_Ge(0) + v_Ge(-4) → Si_Ge–v_Ge(-4)", "binding_eV": {"HSE06": -0.37, "PBE0": -0.37, "r2SCAN": -0.39, "r2SCAN_in_the_large_cell": -0.23}}], "by_fermi_level_in_HSE06": [{"fermi_level": "the host's own trapped hole's", "reaction": "Si_Ge(0) + v_Ge(0) → Si_Ge–v_Ge(0)", "binding_eV": {"HSE06": 0.32}}, {"fermi_level": "mid-gap", "reaction": "Si_Ge(0) + v_Ge(0) → Si_Ge–v_Ge(0)", "binding_eV": {"HSE06": 0.32}}, {"fermi_level": "the conduction band's bottom", "reaction": "Si_Ge(0) + v_Ge(-4) → Si_Ge–v_Ge(-4)", "binding_eV": {"HSE06": -0.37}}], "between_neutral_defects_in_HSE06": {"binding_eV": {"HSE06": 0.32}, "with_their_carriers_in_the_crystal": []}}, "stable_charges_in_HSE06": [0, -2, -4], "charge_transition_levels": [{"transition": "(0/-2)", "above_valence_band_eV": {"HSE06": 3.77, "PBE0": 4.16, "r2SCAN": 2.78, "r2SCAN_in_the_large_cell": 2.76}, "below_conduction_band_in_HSE06_eV": 1.7}, {"transition": "(-2/-4)", "above_valence_band_eV": {"HSE06": 4.7, "PBE0": 5.09, "r2SCAN": 3.7, "r2SCAN_in_the_large_cell": 3.76}, "below_conduction_band_in_HSE06_eV": 0.77}], "levels_of_metastable_charges_between": [{"transition": "(0/-1)", "above_valence_band_eV": {"HSE06": 3.92, "r2SCAN": 2.94}, "below_conduction_band_in_HSE06_eV": 1.55}, {"transition": "(-1/-2)", "above_valence_band_eV": {"HSE06": 3.62, "r2SCAN": 2.61}, "below_conduction_band_in_HSE06_eV": 1.85}, {"transition": "(-2/-3)", "above_valence_band_eV": {"HSE06": 5.12, "r2SCAN": 3.98}, "below_conduction_band_in_HSE06_eV": 0.35}, {"transition": "(-3/-4)", "above_valence_band_eV": {"HSE06": 4.28, "r2SCAN": 3.42}, "below_conduction_band_in_HSE06_eV": 1.19}], "parts_alone": {"Si_Ge": {"stable_charges_in_HSE06": [0], "charge_transition_levels": []}, "v_Ge": {"stable_charges_in_HSE06": [0, -2, -4], "charge_transition_levels": [{"transition": "(0/-2)", "above_valence_band_eV": {"HSE06": 3.53, "PBE0": 3.92, "r2SCAN": 2.54, "r2SCAN_in_the_large_cell": 2.65}, "below_conduction_band_in_HSE06_eV": 1.94}, {"transition": "(-2/-4)", "above_valence_band_eV": {"HSE06": 4.59, "PBE0": 4.99, "r2SCAN": 3.57, "r2SCAN_in_the_large_cell": 3.59}, "below_conduction_band_in_HSE06_eV": 0.87}], "levels_of_metastable_charges_between": [{"transition": "(0/-1)", "above_valence_band_eV": {"HSE06": 3.72, "PBE0": 4.1, "r2SCAN": 2.69, "r2SCAN_in_the_large_cell": 2.73}, "below_conduction_band_in_HSE06_eV": 1.75}, {"transition": "(-1/-2)", "above_valence_band_eV": {"HSE06": 3.33, "PBE0": 3.73, "r2SCAN": 2.38, "r2SCAN_in_the_large_cell": 2.58}, "below_conduction_band_in_HSE06_eV": 2.13}, {"transition": "(-2/-3)", "above_valence_band_eV": {"HSE06": 4.99, "PBE0": 5.38, "r2SCAN": 3.89, "r2SCAN_in_the_large_cell": 3.76}, "below_conduction_band_in_HSE06_eV": 0.48}, {"transition": "(-3/-4)", "above_valence_band_eV": {"HSE06": 4.19, "PBE0": 4.6, "r2SCAN": 3.24, "r2SCAN_in_the_large_cell": 3.41}, "below_conduction_band_in_HSE06_eV": 1.27}]}}, "states": [{"method": "HSE06", "charge": 0, "stable_for_fermi_levels_eV": [0.0, 3.77], "net_spin_μB": 0, "structure": "One O lies between the sites, with 1 Si at 1.62 Å and 1 Ge at 1.74 Å. One O lies between the sites, with 1 Si at 1.64 Å and 1 Ge at 1.76 Å. One O lies between the sites, with 2 O at 1.39 to 1.46 Å. One Si lies 0.68 Å from a 4-fold site of Ge, with 4 O at 1.62 to 1.64 Å. A 4-fold site of Ge is empty, 5.63 Å from the O, 2.88 Å from the O and 1.34 Å from the O. A 2-fold site of O is empty, 1.48 Å from the O, 1.58 Å from the O and 4.84 Å from the O. A 2-fold site of O is empty, 3.92 Å from the O, 1.26 Å from the O and 2.33 Å from the O. A 2-fold site of O is empty, 1.36 Å from the O, 3.88 Å from the O and 6.68 Å from the O. Of the host's other atoms, these have drawn together: O–Ge from 3.38 to 1.80 Å.", "energy_eV": {"HSE06": 7961.829}, "of_which_Kumagai_Oba_correction_eV": 0, "nearest_atoms": ["O -1.14 2.05 -0.80", "O 0.36 -0.21 -0.29", "O 1.29 -2.66 1.70", "Si -0.55 1.02 0.29", "O 0.95 -3.86 1.09", "O 2.74 -2.58 1.74", "Ge 1.10 -1.25 -1.49", "Ge -1.63 3.55 -1.54", "O 2.02 -2.76 -1.15", "O -1.83 0.33 1.01", "O 0.28 1.89 1.40", "O -2.32 4.85 -0.64"], "next_state_found": {"method": "HSE06", "higher_by_eV": {"HSE06": 0.04}, "net_spin_μB": 0, "structure": "One O lies between the sites, with 1 Si at 1.61 Å and 1 Ge at 1.74 Å. One O lies between the sites, with 1 O at 1.44 Å and 1 Si at 1.68 Å. One O lies between the sites, with 1 O at 1.44 Å and 1 Ge at 1.81 Å. One Si lies 0.54 Å from a 4-fold site of Ge, with 4 O at 1.61 to 1.68 Å. A 2-fold site of O is empty, 4.47 Å from the O, 2.70 Å from the O and 1.50 Å from the O. A 4-fold site of Ge is empty, 3.31 Å from the O, 1.53 Å from the O and 1.28 Å from the O. A 2-fold site of O is empty, 1.13 Å from the O, 3.78 Å from the O and 5.14 Å from the O. A 2-fold site of O is empty, 1.67 Å from the O, 1.56 Å from the O and 2.53 Å from the O."}}, {"method": "HSE06", "charge": -1, "stable_for_fermi_levels_eV": null, "net_spin_μB": 1, "structure": "One O lies between the sites, with 1 Si at 1.62 Å and 1 Ge at 1.73 Å. One O lies between the sites, with 1 Si at 1.63 Å and 1 Ge at 1.75 Å. One O lies between the sites, with 1 O at 1.30 Å. One Si lies 0.69 Å from a 4-fold site of Ge, with 4 O at 1.62 to 1.63 Å. A 4-fold site of Ge is empty, 5.61 Å from the O, 2.89 Å from the O and 1.40 Å from the O. A 2-fold site of O is empty, 1.50 Å from the O, 1.57 Å from the O and 4.45 Å from the O. A 2-fold site of O is empty, 3.91 Å from the O, 1.29 Å from the O and 1.75 Å from the O. A 2-fold site of O is empty, 1.34 Å from the O, 3.87 Å from the O and 6.24 Å from the O. Of the host's other atoms, these have drawn together: O–Ge from 3.38 to 1.80 Å and O–Ge from 3.42 to 1.98 Å. Its largest moments, in μB, are 0.70 on O and 0.28 on O.", "energy_eV": {"HSE06": 7965.747}, "of_which_Kumagai_Oba_correction_eV": 0.442}, {"method": "HSE06", "charge": -2, "stable_for_fermi_levels_eV": [3.77, 4.7], "net_spin_μB": 0, "structure": "One O lies between the sites, with 1 Si at 1.62 Å, 1 Ge at 1.89 Å and 1 O at 2.37 Å. One O lies between the sites, with 1 O at 1.44 Å and 1 Ge at 1.81 Å. One Si lies 0.40 Å from a 4-fold site of Ge, with 4 O at 1.62 to 1.65 Å and 1 Ge at 2.58 Å. A 2-fold site of O is empty, 1.20 Å from the O, 2.41 Å from the O and 2.03 Å from the Si. A 4-fold site of Ge is empty, 2.88 Å from the O, 1.18 Å from the O and 3.51 Å from the Si. A 2-fold site of O is empty, 3.85 Å from the O, 1.41 Å from the O and 4.74 Å from the Si. Of the host's other atoms, these have drawn together: Ge–O from 3.42 to 1.98 Å.", "energy_eV": {"HSE06": 7969.362}, "of_which_Kumagai_Oba_correction_eV": 1.323, "nearest_atoms": ["O 1.74 -0.15 -0.24", "O -1.24 0.07 1.32", "Si 1.78 -0.80 -1.72", "O -1.63 -1.28 1.64", "Ge -2.36 1.23 2.15", "O 0.85 -2.08 -2.07", "O 3.39 -1.16 -1.60", "O 1.39 0.25 -2.93", "Ge 3.59 -0.33 0.06", "O -3.15 2.40 1.16", "O -1.66 -1.46 -1.75", "Ge -0.53 -2.30 -3.14"], "next_state_found": {"method": "HSE06", "higher_by_eV": {"HSE06": 0.05}, "net_spin_μB": 0, "structure": "One O lies between the sites, with 1 Si at 1.59 Å and 1 Ge at 1.86 Å. One Si lies 0.43 Å from a 4-fold site of Ge, with 4 O at 1.59 to 1.64 Å. One Ge lies between the sites, with 5 O at 1.80 to 2.00 Å. One Ge lies between the sites, with 5 O at 1.80 to 1.98 Å. A 4-fold site of Ge is empty, 6.12 Å from the O, 6.78 Å from the Si and 5.16 Å from the Ge. A 4-fold site of Ge is empty, 3.44 Å from the O, 4.56 Å from the Si and 2.21 Å from the Ge. A 4-fold site of Ge is empty, 1.23 Å from the O, 2.79 Å from the Si and 1.03 Å from the Ge. A 2-fold site of O is empty, 1.00 Å from the O, 1.52 Å from the Si and 2.65 Å from the Ge. Of the host's other atoms, these have drawn together: O–O from 2.81 to 1.41 Å."}}, {"method": "HSE06", "charge": -3, "stable_for_fermi_levels_eV": null, "net_spin_μB": 1, "structure": "One O lies between the sites, with 1 Si at 1.62 Å, 1 Ge at 1.87 Å and 1 O at 2.37 Å. One Si lies 0.42 Å from a 4-fold site of Ge, with 4 O at 1.61 to 1.65 Å and 1 Ge at 2.58 Å. A 2-fold site of O is empty, 1.21 Å from the O and 2.05 Å from the Si. A 4-fold site of Ge is empty, 2.90 Å from the O and 3.53 Å from the Si. The two empty sites are 1.74 Å apart. Those two atoms are 1.62 Å apart. Of the host's other atoms, these have drawn together: Ge–O from 3.42 to 1.96 Å. Its largest moments, in μB, are 0.68 on O and 0.31 on O.", "energy_eV": {"HSE06": 7974.479}, "of_which_Kumagai_Oba_correction_eV": 2.791}, {"method": "HSE06", "charge": -4, "stable_for_fermi_levels_eV": [4.7, 5.47], "net_spin_μB": 0, "structure": "One O lies between the sites, with 1 Si at 1.63 Å, 1 Ge at 1.84 Å and 1 O at 2.38 Å. One Si lies 0.53 Å from a 4-fold site of Ge, with 4 O at 1.61 to 1.64 Å and 1 Ge at 2.58 Å. A 2-fold site of O is empty, 1.27 Å from the O and 2.20 Å from the Si. A 4-fold site of Ge is empty, 2.99 Å from the O and 3.67 Å from the Si. The two empty sites are 1.74 Å apart. Those two atoms are 1.63 Å apart. Of the host's other atoms, these have drawn together: Ge–O from 3.42 to 2.00 Å, Ge–O from 3.42 to 1.99 Å and O–Ge from 3.42 to 1.95 Å.", "energy_eV": {"HSE06": 7978.757}, "of_which_Kumagai_Oba_correction_eV": 4.468, "nearest_atoms": ["O 1.03 0.26 0.15", "Si 1.09 -0.55 -1.26", "O 0.05 -1.78 -1.43", "O 2.65 -1.00 -1.05", "O 0.84 0.37 -2.60", "Ge 2.80 0.01 0.59", "O -2.48 -1.03 2.64", "O -2.48 -1.19 -1.16", "O -2.32 2.42 0.93", "Ge -1.30 -2.06 -2.51", "Ge -3.79 -0.44 3.97", "O -4.92 0.27 5.43"], "next_state_found": {"method": "HSE06", "higher_by_eV": {"HSE06": 0.12}, "net_spin_μB": 0, "structure": "One O lies between the sites, with 2 Ge at 1.73 to 1.88 Å. One Si lies on a 4-fold site of Ge, with 4 O at 1.60 to 1.63 Å. A 4-fold site of Ge is empty, 2.74 Å from the O and 4.50 Å from the Si. A 2-fold site of O is empty, 1.06 Å from the O and 3.59 Å from the Si. The two empty sites are 1.74 Å apart. Those two atoms are 3.07 Å apart. Of the host's other atoms, these have drawn together: Ge–O from 3.42 to 2.02 Å, O–Ge from 3.42 to 2.00 Å and Ge–O from 3.42 to 1.97 Å."}}], "search": {"charges_tried": [-6, -5, -4, -3, -2, -1, 0, 1, 2], "r2SCAN_relaxations_in_the_small_cell": 455, "r2SCAN_relaxations_in_the_main_cell": 55, "HSE06_relaxations": 27}, "host_crystal": {"lattice": "relaxed in r²SCAN", "primitive_cell_Å": ["4.9865 0.0000 0.0000", "-2.4932 4.3184 0.0000", "0.0000 0.0000 5.6772"], "atoms_Å": ["Ge 2.2495 0.0000 1.8924", "Ge -1.1247 1.9481 3.7848", "Ge 1.3685 2.3703 0.0000", "O -1.2737 3.0090 2.4028", "O 0.5242 1.7109 4.2952", "O 0.7495 3.9169 0.5104", "O 3.2427 0.4015 3.2744", "O 1.2196 1.3094 1.3820", "O 3.0174 2.6075 5.1668"], "static_permittivity_in_r2SCAN_xx_yy_zz": [5.9, 5.9, 6.0], "supercells": {"small": {"atoms": 72, "nearest_image_Å": 10.3}, "main": {"atoms": 126, "nearest_image_Å": 12.4, "matrix": [[0, 1, -2], [2, -1, 0], [-3, -2, 0]], "k_point": [0.23, 0.353, -0.208]}, "large": {"atoms": 270, "nearest_image_Å": 16}}}, "notes_on_the_results": {"notes_with_values_in_HSE06_unless_they_name_another_method": ["Si_Ge–v_Ge(0) has rearranged so that its parts' sites are 4.99 Å apart, against 3.16 Å for the nearest such sites, so its binding and levels aren't those of a plain pair on nearest sites. One on neighbouring sites was 0.04 eV higher.", "Si_Ge–v_Ge(0) has more of the host's atoms off their sites than at -4, so its further carriers may be held by the rearranged host as much as by the defect.", "Si_Ge–v_Ge(-2) has more of the host's atoms off their sites than at -4, so its further carriers may be held by the rearranged host as much as by the defect.", "Si_Ge–v_Ge(-4) has a charge correction of 4.5 eV, so its energy is less sure.", "Si_Ge–v_Ge(-4) fits a point charge poorly, so its correction may be off by 0.3 eV, by a rough estimate.", "In r²SCAN, at some Fermi levels, the atoms of Si_Ge–v_Ge are lower as another defect of charge +2, which isn't counted. There: One Ge lies between the sites, with 4 O at 1.71 to 1.92 Å. One O lies 0.46 Å from a 4-fold site of Ge, with 2 O at 1.43 to 1.44 Å. One Ge lies between the sites, with 4 O at 1.71 to 1.92 Å. One Si lies on a 4-fold site of Ge, with 4 O at 1.61 to 1.66 Å. One O lies 0.85 Å from a 2-fold site of O, with 1 O at 1.48 Å and 1 Si at 1.66 Å. A 4-fold site of Ge is empty, 3.31 Å from the O and 1.52 Å from the Ge. A 4-fold site of Ge is empty, 1.23 Å from the Ge and 3.32 Å from the O. A 2-fold site of O is empty, 2.96 Å from the Ge, 2.05 Å from the O and 5.88 Å from the Ge. A 2-fold site of O is empty, 5.61 Å from the Ge, 2.04 Å from the O and 3.27 Å from the Ge.", "No state of Si_Ge–v_Ge(-5) was found, as each relaxation that ended had changed it into other defects or distorted the whole cell.", "Si_Ge–v_Ge(+1) has a state in which atoms of the host have joined or left their sites to take the further holes, which isn't counted. It would lie under the less positive charges for a Fermi level below 1.97 eV.", "Si_Ge–v_Ge(+2) has a state in which atoms of the host have joined or left their sites to take the further holes, which isn't counted. It would lie under the less positive charges for a Fermi level below 1.94 eV.", "v_Ge(-4) has a charge correction of 4.1 eV, so its energy is less sure.", "v_Ge(-4) fits a point charge poorly, so its correction may be off by 0.3 eV, by a rough estimate.", "In r²SCAN, at some Fermi levels, the atoms of v_Ge are lower as another defect of charge +2, which isn't counted. There: One Ge lies between the sites, with 4 O at 1.71 to 1.93 Å. One O lies 0.35 Å from a 4-fold site of Ge, with 3 O at 1.43 to 1.49 Å. A 2-fold site of O is empty, 3.05 Å from the Ge and 2.02 Å from the O. A 4-fold site of Ge is empty, 1.32 Å from the Ge and 3.39 Å from the O. The two empty sites are 1.75 Å apart. Those two atoms are 4.67 Å apart.", "v_Ge(+1) has a state in which atoms of the host have joined or left their sites to take the further holes, which isn't counted. It would lie under the less positive charges for a Fermi level below 2.08 eV.", "v_Ge(+2) has a state in which atoms of the host have joined or left their sites to take the further holes, which isn't counted. It would lie under the less positive charges for a Fermi level below 2.06 eV.", "In HSE06 the host traps a hole by itself, 0.03 eV from the band's edge, so a further one that a defect holds no more than 0.05 eV deeper isn't counted."]}, "run_times": ["search of many r²SCAN relaxations, four at a time, in the small cell, 15 runs (71 to 72 atoms): 117 to 2,109 s each on 16 vCPUs (AMD EPYC).", "r²SCAN relaxation, in the main cell, 56 runs: 32 to 658 s each on 8 vCPUs (AMD EPYC, Intel Xeon).", "HSE06 band edges, in the primitive cell (9 atoms): 16 s on 32 vCPUs (AMD EPYC).", "r²SCAN band edges, in the primitive cell, 2 runs (9 atoms): 5 to 15 s each on 32 vCPUs (AMD EPYC).", "HSE06 relaxation, in the main cell, 28 runs: 5 to 23 s each on one H100.", "r²SCAN relaxation, in the large cell, 4 runs: 4 to 7 s each on one H100.", "PBE0 relaxation, in the main cell, 4 runs: 5 to 6 s each on one H100.", "PBE0 band edges, in the primitive cell (9 atoms): 15 s on 32 vCPUs (AMD EPYC)."]}